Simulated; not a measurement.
{"formula": "CrRuIr2", "space_group": "Pmm2", "property": "magnetic ordering temperature, exchange couplings and magnons", "method": {"name": "r²SCAN linear response, with a classical Monte Carlo", "program": "The DFT code and UppASD 6.0.2"}, "notes": ["The spins are turned slightly, with all the electrons free to relax, and the energy is mapped on E = −Σ J e·e over pairs of unit vectors, so a positive J favours parallel spins.", "The Curie–Weiss temperature is much rougher than an ordering temperature, and can have the wrong sign where couplings compete.", "A coupling's neighbours are the number of such pairs that an atom of its first site has, on average.", "The values leave out spin–orbit coupling.", "The remaining notes are on the crystal's structure and ground state.", "r²SCAN puts the magnetic metals Cr, Fe and Co too low in energy beside many of their compounds, so one that has been made can seem unstable, most of all where that element is among its competing phases.", "r²SCAN can give a metal moments that are too large, or that the real one lacks, and can choose the wrong order."], "caution": "Some of these results are doubtful; see the notes after them.", "structure": {"cell": {"a": 2.705, "b": 4.314, "c": 4.664}, "sites": [["Cr", "1a", 0, 0, 0], ["Ru", "1b", 0, 0.5, 0.3311], ["Ir", "1c", 0.5, 0, 0.4928], ["Ir", "1d", 0.5, 0.5, 0.8339]], "relaxed_in": "r²SCAN", "starting_structure": "a calculated one from the Alexandria database"}, "values": {"neel_temperature_K": 865, "mean_field_temperature_K": 1190, "curie_weiss_temperature_K": -625, "model_keeps_the_order": true, "magnon_bandwidth_meV": 592, "fastest_magnon_speed_km_per_s": 190, "slowest_magnon_speed_km_per_s": 140, "mean_spins_with_what_they_induce_μB": {"Cr": 1.29}, "chief_couplings": [{"pair": "Cr–Cr", "distance_Å": 2.7, "neighbours": 2, "spins": "opposed", "J_meV": -86.8}, {"pair": "Cr–Cr", "distance_Å": 4.31, "neighbours": 2, "spins": "parallel", "J_meV": 4.8}, {"pair": "Cr–Cr", "distance_Å": 4.66, "neighbours": 2, "spins": "opposed", "J_meV": -16.1}, {"pair": "Cr–Cr", "distance_Å": 5.09, "neighbours": 4, "spins": "opposed", "J_meV": -12.0}, {"pair": "Cr–Cr", "distance_Å": 5.39, "neighbours": 4, "spins": "parallel", "J_meV": 14.2}, {"pair": "Cr–Cr", "distance_Å": 6.35, "neighbours": 4, "spins": "opposed", "J_meV": 3.0}, {"pair": "Cr–Cr", "distance_Å": 8.63, "neighbours": 2, "spins": "parallel", "J_meV": 4.6}]}, "ground_state": {"method": "r²SCAN", "program": "dft", "energy_above_hull_meV_per_atom": 2, "magnetic_order": "antiferromagnetic"}, "notes_on_the_results": {"notes": ["In this calculation it is a metal. The moment on Ru (0.51 μB) counts as induced, and not as a spin. Induced moments are by Hirshfeld's partitioning.", "All of one atom's couplings add up to: Cr +309 meV. In such a sum each counts as positive where it favours this order. The model fades them out between 12 and 24 Å, and each sum is of the faded ones, though the chief couplings are given whole. In the model, parallel spins lie 235 meV per spin above this order, with the structure held.", "In the model this order is stable against every small turn, so no spiral, canting or other order lies lower.", "The magnons are from linear spin-wave theory without anisotropy. The higher magnons would be broadened by the electrons' spin flips.", "The response is on a k-mesh of 972 points, with a smearing of 0.1 eV.", "A metal's distant couplings converge slowly. In our test on 142 metals of up to 16 atoms, by the force theorem, a k-mesh 1.5 times as fine, with the couplings faded out by 36 Å, changed the mean-field temperature by a median 1%. It changed those stiffnesses and magnon speeds that we would give as values by a median 3%, and one in ten by over 14%, and it reversed the order's stability against small turns in 9 of the metals."]}, "run_times": {"this_property": ["r²SCAN single point (8 atoms, 120 k-points, spin-polarised, light settings): 12 s on 4 vCPUs (AMD EPYC).", "r²SCAN single point with exchange couplings (8 atoms, 972 k-points, spin-polarised): 6.4 min on 16 vCPUs (Intel Xeon).", "UppASD, classical Heisenberg Monte Carlo temperature scan with the model's ground state and spin waves (2 spins and 1,084 couplings per cell, supercells of some thousands of spins): 6.7 min on 2 vCPUs (Intel Xeon).", "Together these used 1.9 vCPU-hours."]}}